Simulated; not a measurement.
{"formula": "Rb2NbI4Cl2", "space_group": "C2/m", "property": "effective masses", "method": {"name": "r²SCAN+rVV10 without spin–orbit coupling or phonons, as the bare bands' conductivity masses, averaged over each edge's carriers at 300 K", "program": "The DFT code and BoltzTraP2 26.3.1"}, "notes": ["A carrier's mass is the harmonic mean over directions.", "The distance to the next band is the least at one k-point, among the states within 0.1 eV of the edge.", "The masses are averaged over magnetic domains.", "Spin–orbit coupling on its heavy atoms can change the masses markedly.", "The moments are held in their order, which a real crystal may have lost at 300 K. Another order, even of nearly the same energy, can halve or double a heavy mass.", "The remaining notes are on the crystal's structure and ground state.", "Without a U, the gap in r²SCAN+rVV10 of a compound with moments on an open d shell can be several times too narrow.", "r²SCAN+rVV10 can choose the wrong magnetic order, or give one to a crystal that really has none."], "caution": "Some of these results are doubtful; see the notes after them.", "structure": {"cell": {"a": 12.59, "b": 8.137, "c": 6.349, "beta": 97.09}, "sites": [["Rb", "4i", 0.3464, 0, 0.7102], ["Nb", "2a", 0, 0, 0], ["I", "8j", 0.1048, 0.2486, 0.7888], ["Cl", "4i", 0.1431, 0, 0.2772]], "relaxed_in": "r²SCAN+rVV10", "starting_structure": "a calculated one from the Alexandria database"}, "values": {"electron_mass_mₑ": 3.9, "electron_masses_by_direction_mₑ": {"at 5° from [10−1]": 2.5, "at 30° from the normal to the ab plane": 4.2, "along b": 7.0}, "electron_density_of_states_mass_mₑ": 3.9, "effective_density_of_conduction_states_at_300_K_per_cm3": 2e+20, "distance_to_the_next_conduction_band_of_its_spin_eV": 0.07, "hole_mass_mₑ": 6.7, "hole_masses_by_direction_mₑ": {"along b": 2.7, "at 18° from c": 18, "at 18° from the normal to the bc plane": 44}, "hole_density_of_states_mass_mₑ": 8.6, "effective_density_of_valence_states_at_300_K_per_cm3": 6.4e+20, "distance_to_the_next_valence_band_of_its_spin_eV": 0.74}, "ground_state": {"method": "r²SCAN+rVV10", "program": "dft", "energy_above_hull_meV_per_atom": 9, "magnetic_order": "antiferromagnetic"}, "notes_on_the_results": {"notes": ["The gap of these bands, 0.71 eV, is well under HSE06's, 1.69, so their edges may be other states than the real ones, or have other shapes.", "The magnetic cell is twice as large as the crystal's primitive cell. That folds the bands, so the next band can be the same one, brought from another wavevector."], "on_the_method": {"known_error": "We have no test on magnets or on bands as narrow as its electrons' and holes', whose masses depend strongly on the functional, and whose real carriers often hop as small polarons."}}, "run_times": {"this_property": ["r²SCAN+rVV10 single point with band energies, 6 runs (18 atoms, 72 k-points, spin-polarised): from 13 s (bands at 1 k-point) to 5.3 min (bands at 266 k-points) on 16 vCPUs, summing to 14 min.", "BoltzTraP2, band interpolation and Boltzmann transport (18 atoms, 8 bands, 573 irreducible k-points): 5 s on 4 vCPUs (AMD EPYC).", "Together these used 3.8 vCPU-hours."]}}